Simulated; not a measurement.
{"material": "amorphous ZrO₂", "defect": "Hf in place of Zr", "method": "These results are calculated by density functional theory, in the hybrid HSE06 unless a key names another functional. The film is modelled by 6 periodic cells, with no surface, which were chosen from 12 for a low energy and a wide gap. First the learned potential PET-MAD-S 1.6 quenched them from the melt at about 70 K/ps, with springs to keep hot anions from pairing. r²SCAN then aged each by keeping whichever of over 100 local disturbances lowered it, and r²SCAN+rVV10 relaxed it to zero stress. Plain r²SCAN then relaxed its atoms once more. Each site is a random Zr atom of a cell. The film only relaxes about the defect, and isn't melted or annealed with it, so an impurity that was there during growth may be bonded otherwise. Our plane-wave PAW DFT code relaxed each charge at fixed volume and spin, first in r²SCAN (500 eV) from distorted starts and from the neighbouring charges' structures, and then in HSE06 (450 eV) from the best of those, at Γ. Spin–orbit coupling and zero-point motion are left out. Charged cells have Kumagai and Oba's correction, and vertical levels that of Gake et al., both in our own code, with the film's dielectric constants from perturbation theory in r²SCAN, at Γ in one to three of its cells.", "known_error": "In our tests, mostly on vacancies, H and main-group guests in oxides and nitrides, a site's thermodynamic level in HSE06 moved by 0.05 eV in VASP at the same structures (root mean square), by 0.2 in a cell four times as large, and by 0.2 with 60% more starts, which moved a mean of six sites by 0.1. Most hardly moved, and a few by 1 eV or more. Those starts moved HSE06's vertical levels by 0.4 eV, and formation energies in both HSE06 and r²SCAN by 0.2, apart from two sites in Si₃N₄. Where we compared them, HSE06's gaps of such cells lay from about 1.5 eV under measured ones (SiO₂ and AlN) to about 1 over (Nb₂O₅), so whether a level near an edge is in a real film's gap isn't settled.", "check_against_measurements": "In HSE06, eleven vertical levels in amorphous oxides were 0.9 eV from measured absorption, photoemission and detrapping energies (root mean square), which misses our bar of 0.6, though an absorption also has the attraction that these leave out. The error in a change was 1.2 eV, against 2.1 for predicting none. HSE06's thermodynamic levels in two silicate glasses failed against redox potentials in melts: under 80% of pairs were in order, and changes were worse than predicting none. A melt compensates each charge and these cells don't, and the errors follow the defect's charge, by about 1 eV for each unit.", "definitions": "A level is the Fermi level at which two relaxed charges are equal in energy, whatever barrier lies between them. A vertical level keeps the atoms of its first charge, and has no attraction between electron and hole. Each method's edges are its own highest filled and lowest empty levels of the same cell with nothing added. They can be tail states, and they and the film's own traps can lie on the miscoordinated atoms that a fast quench leaves. U is the level at which a charge gains an electron less that at which it loses one. It is given only at sites where every carrier is on or beside the defect, and the spin on the Hf changes in both steps with no bond between anions made or broken, so its mean needn't be the difference of the mean levels. A carrier counts as spread if under about half of it lies in a sphere of 15 atoms' volume. So small a cell can't hold a shallow, hydrogen-like state. A state with no unpaired electron is spin-restricted. Each method has its own state of each charge, which is the lowest that it found, except that one with a spread carrier has to be 0.7 eV lower to count, and one with a carrier trapped elsewhere 0.5 eV. Charges that weren't tried can be lower, as the film itself can trap further carriers. A bond is any contact within 0.45 Å of the covalent radii's sum that no third atom bridges at over 80°. Formation energies have the Fermi level at the method's own valence edge, and exchange atoms with hcp Hf and ω-Zr. They leave out what the glass itself gained, where undoing the defect shows a gain. If the Hf held all the change, its formal valence would be the charge plus 4. An atom's spin or share is that in its Voronoi cell.", "charges_tried": ["+1", "0", "−1"], "site": "3 of 6", "place_angstrom": [1.61, 5.07, 3.0], "bonds_of_the_Zr_that_was_there_in_r2scan": "O at 2.04, O at 2.04, O at 2.07, O at 2.11, O at 2.13, O at 2.14 Å", "the_host_cells_atoms_by_number_of_bonds_in_r2scan": {"O": {"2": 2, "3": 44, "4": 26}, "Zr": {"5": 1, "6": 14, "7": 17, "8": 4}}, "structure_before_relaxing_made_from_the_r2scan_host": {"lattice_angstrom": [[10.934, -0.122, 0.162], [-0.114, 11.28, 0.072], [0.161, 0.07, 10.862]], "positions_angstrom": {"O1": [3.13, 9.31, 3.2], "O2": [2.6, 5.38, 9.8], "O3": [5.47, 4.79, 5.38], "O4": [10.8, 6.61, 10.31], "O5": [4.55, 7.03, 3.26], "O6": [2.62, 10.76, 8.12], "O7": [4.6, 0.75, 9.43], "O8": [3.43, 4.46, 2.07], "O9": [6.38, 7.21, 7.99], "O10": [10.29, 1.44, 11.53], "O11": [7.09, 6.42, 3.68], "O12": [6.81, 1.28, 4.74], "O13": [9.45, -0.11, 6.65], "O14": [0.7, 9.49, 3.93], "O15": [7.52, 9.7, 7.96], "O16": [8.4, 7.69, 9.93], "O17": [2.09, 2.19, 8.44], "O18": [2.09, 0.56, 2.9], "O19": [9.95, 2.79, 7.47], "O20": [8.09, 10.7, 4.19], "O21": [4.83, 9.09, 8.9], "O22": [7.8, 10.85, 10.19], "O23": [1.36, 7.56, 6.01], "O24": [4.35, 2.72, 0.36], "O25": [3.5, 4.63, 7.32], "O26": [9.49, 7.07, 3.08], "O27": [10.01, 9.75, 10.71], "O28": [7.24, 2.45, 10.12], "O29": [2.85, 8.97, 0.73], "O30": [9.56, 6.37, 6.43], "O31": [8.59, 5.69, 1.14], "O32": [11.3, 3.45, 9.98], "O33": [6.01, 9.33, 2.89], "O34": [0.92, 5.54, 1.14], "O35": [10.4, 11.09, 2.65], "O36": [4.42, 11.37, 4.52], "O37": [10.81, 5.21, 4.39], "O38": [1.76, 3.09, 3.58], "O39": [4.76, 0.81, 1.92], "O40": [8.69, 3.93, 5.16], "O41": [4.44, 7.04, 6.27], "O42": [0.84, 10.7, 6.16], "O43": [-0.87, 3.77, 2.12], "O44": [10.79, 1.36, 4.8], "O45": [3.03, 5.32, 4.55], "O46": [4.48, 3.01, 3.83], "O47": [6.97, 3.86, 3.37], "O48": [7.43, 1.69, 7.17], "O49": [7.08, 4.29, 7.31], "O50": [3.61, 6.7, 0.73], "O51": [1.58, 7.08, 3.39], "O52": [0.49, 8.33, 1.2], "O53": [8.52, -2.15, 1.88], "O54": [2.6, 1.38, 5.91], "O55": [9.32, 8.7, 5.12], "O56": [7.27, 0.68, 1.59], "O57": [3.28, 9.25, 5.98], "O58": [-0.09, 0.63, 8.6], "O59": [2.0, -0.06, 10.96], "O60": [5.85, 5.12, 1.22], "O61": [8.75, 4.98, 9.45], "O62": [4.89, 2.57, 6.55], "O63": [2.16, 8.43, 9.18], "O64": [5.61, 5.13, 9.49], "O65": [1.75, 2.48, 11.95], "O66": [5.15, 10.12, 0.27], "O67": [11.18, 5.35, 8.0], "O68": [6.61, 9.12, 5.47], "O69": [5.36, 10.92, 7.0], "O70": [6.27, 7.72, 11.27], "O71": [10.48, 8.63, 8.12], "O72": [1.26, 3.57, 6.27], "Zr73": [6.75, 3.14, 5.47], "Zr74": [9.7, 6.71, 8.46], "Zr75": [10.09, 10.6, 4.74], "Zr76": [8.11, 3.04, 8.47], "Zr77": [9.52, 7.8, 0.93], "Zr78": [0.22, 1.96, 2.57], "Zr79": [1.01, 1.56, 10.16], "Zr80": [6.15, 0.06, 3.25], "Zr81": [8.96, -0.27, 1.03], "Zr82": [0.53, 1.47, 6.7], "Zr83": [10.26, 4.59, 0.39], "Zr84": [1.49, 9.95, 1.99], "Zr85": [1.77, 4.26, 8.33], "Zr86": [3.31, 3.48, 5.48], "Zr87": [4.24, 4.82, 10.97], "Zr88": [5.41, 5.53, 7.36], "Zr89": [6.99, 5.89, -0.26], "Zr90": [7.69, 8.39, 3.82], "Zr91": [8.64, 5.02, 3.35], "Zr92": [4.13, 0.97, 7.46], "Zr93": [3.44, 10.21, 9.93], "Zr94": [5.26, 5.06, 3.3], "Zr95": [5.36, 8.72, 6.94], "Zr96": [4.59, 8.38, 1.72], "Zr97": [3.38, 2.28, 2.22], "Zr98": [1.96, 7.23, 10.82], "Zr99": [10.34, 4.45, 6.24], "Zr100": [7.32, 11.15, 6.26], "Zr101": [2.62, 10.86, 4.73], "Zr102": [10.79, 7.36, 4.73], "Zr103": [9.37, 10.25, 8.75], "Zr104": [3.12, 7.51, 4.69], "Zr105": [1.57, 9.12, 7.35], "Zr106": [6.62, 9.15, 9.83], "Zr107": [5.93, 1.19, 10.98], "Hf108": [1.61, 5.07, 3.0]}}, "gap_in_hse06_ev": 5.15, "gap_in_r2scan_ev": 3.99, "levels": [{"charges": "+1/0", "above_valence_edge_in_hse06_ev": 1.05, "below_conduction_edge_in_hse06_ev": 4.09, "above_valence_edge_in_r2scan_ev": 0.35, "notes_on_hse06": ["Here a carrier lies mainly on the film's atoms beyond the defect's first neighbours at charge +1, in a trap that the film has anyway or that the defect made."]}, {"charges": "0/−1", "above_valence_edge_in_hse06_ev": 4.85, "below_conduction_edge_in_hse06_ev": 0.29, "above_valence_edge_in_r2scan_ev": 3.96, "notes_on_hse06": ["Here a carrier lies mainly on the film's atoms beyond the defect's first neighbours at charge −1, in a trap that the film has anyway or that the defect made."]}], "states_in_hse06": [{"charge": "+1", "unpaired_electrons": 1, "carriers": "some trapped elsewhere in the film", "lowest_of_the_charges_tried_at_fermi_levels": "below 1.05 eV", "formation_energy_in_r2scan_ev": -0.57, "correction_included_in_hse06_ev": 0.15, "bonds_of_the_added_Hf": "O at 2.03, O at 2.04, O at 2.05, O at 2.07, O at 2.12, O at 2.12 Å", "atoms_with_most_spin": [{"atom": "O36", "spin": 0.79, "from_the_added_atom_angstrom": 6.2, "bonds": "Zr at 2.04, Zr at 2.11 Å"}, {"atom": "O1", "spin": 0.14, "from_the_added_atom_angstrom": 4.5, "bonds": "Zr at 2.18, Zr at 2.23, Zr at 2.35, Zr at 2.36 Å"}], "other_minima": [{"uncorrected_energy_over_this_in_hse06_ev": 0.72, "unpaired_electrons": 1, "carriers": "on or beside the defect"}, {"uncorrected_energy_over_this_in_hse06_ev": 0.96, "unpaired_electrons": 1}], "unpaired_electrons_tried_in_either_method": [1], "starts": {"HSE06": 3, "r²SCAN": 8}, "largest_force_ev_per_angstrom": 0.035, "relaxed_positions_of_atoms_that_moved_over_0.15_angstrom": {"O12": [6.57, 1.24, 4.73], "O36": [4.44, 11.03, 4.4], "Zr80": [6.27, 0.05, 3.15], "Zr101": [2.44, 10.84, 4.77]}}, {"charge": "0", "unpaired_electrons": 0, "lowest_of_the_charges_tried_at_fermi_levels": "above 1.05 eV and below 4.85 eV", "formation_energy_in_r2scan_ev": -0.22, "bonds_of_the_added_Hf": "O at 2.03, O at 2.03, O at 2.05, O at 2.08, O at 2.11, O at 2.13 Å", "unpaired_electrons_tried_in_either_method": [0], "starts": {"HSE06": 1, "r²SCAN": 7}, "largest_force_ev_per_angstrom": 0.04}, {"charge": "−1", "unpaired_electrons": 1, "carriers": "some trapped elsewhere in the film", "lowest_of_the_charges_tried_at_fermi_levels": "above 4.85 eV", "formation_energy_in_r2scan_ev": 3.74, "correction_included_in_hse06_ev": -0.01, "bonds_of_the_added_Hf": "O at 2.02, O at 2.04, O at 2.06, O at 2.09, O at 2.12, O at 2.12 Å", "atoms_with_most_spin": [{"atom": "Zr77", "spin": 0.39, "from_the_added_atom_angstrom": 4.7, "bonds": "O at 2.04, O at 2.06, O at 2.25, O at 2.25, O at 2.27, O at 2.33, O at 2.38 Å"}, {"atom": "Zr83", "spin": 0.16, "from_the_added_atom_angstrom": 3.6, "bonds": "O at 2.02, O at 2.02, O at 2.10, O at 2.13, O at 2.18, O at 2.56 Å"}], "unpaired_electrons_tried_in_either_method": [1], "starts": {"HSE06": 2, "r²SCAN": 7}, "largest_force_ev_per_angstrom": 0.022}]}